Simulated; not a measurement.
{"material": "amorphous La₇₆Sc₂₄ oxide", "family": "amorphous high-κ oxides", "design": {"base": "La", "second": "Sc", "second_percent": 24, "third": null, "third_percent": 0, "fourth": null, "fourth_percent": 0, "nitrogen": 0}, "nominal_atomic_percent": {"La": 30.4, "O": 60.0, "Sc": 9.6}, "method": "One cell of this glass, which learned potentials quenched from the melt and DFT then relaxed. One cell's values scatter about the glass's. Springs kept the hot anions from pairing. So fast a quench leaves more disorder than a real glass has, and the composition may really crystallise or unmix. VASP then calculated the cells in r²SCAN+rVV10 at one k-point, without spin. A cell counts as relaxed if no force is over 0.15 eV/Å. A learned potential proposes how the ions follow a strain or a field, and directions in which it slides are pinned. That can leave one cell's modulus a fifth too high. The moduli are Voigt's averages, an upper bound. Neighbours are counted within 1.32 times the cation's usual distance to its three nearest anions, and their means are over the cations. The mean bond length averages each kind of bond's median. The formation energy is from the elements' crystals and molecules, whose runs had their own cutoff and k-meshes, with no correction. The electrons' responses are plain r²SCAN's. The spectrum is of independent electrons on a finer mesh, with the empty bands raised by HSE06's shift. Tauc's line is fitted where α is 30,000 to 200,000 per cm, and no gap is given where it ends well below the cells' lowest transitions. The index is at 633 nm, from ε∞ in a finite field, with that spectrum's dispersion.", "check_against_measurements": {"summary": "Against measurements on dense films and bulk glasses of oxides and oxynitrides, this method's mean error, and its root-mean-square error in a change, were: density 1% low and 5% (45 cases); Young's modulus 18% low and 21% (29 cases); index 1% high and 3% (34 cases); dielectric constant κ 3% low and 37% (76 cases); Tauc gap 13% low and 23% (31 cases, and 1 with no value). Over amorphous materials of all sorts, they were 1% high and 2% for 50 bond lengths, and 1% high and 13% for 53 coordination numbers. No formation energy or thermal conductivity was compared.", "properties": {"density": {"bar": "met", "least_change_taken_as_resolved": "12%"}, "Young's modulus": {"bar": "missed, with an error in a change of 21% (23% among films), against a bar of 11% and 64% for predicting no change", "least_change_taken_as_resolved": "26%"}, "refractive index": {"bar": "missed, with an error in a change of 4.1% among films, against a bar of 3.5% and 19% for predicting no change", "least_change_taken_as_resolved": "7%"}, "dielectric constant κ": {"bar": "missed, with an error in a change of 37% (45% among films), against a bar of 15% and 90% for predicting no change", "least_change_taken_as_resolved": "57%"}, "Tauc gap": {"bar": "missed, with an error in a change of 23%, against a bar of 9% and 39% for predicting no change", "least_change_taken_as_resolved": "26%"}, "mean bond length": {"bar": "missed, with an error in a change of 2.7% among films, against a bar of 2% and 22% for predicting no change", "least_change_taken_as_resolved": "4%"}, "mean coordination number": {"bar": "missed, with an error in a change of 13% (15% among films), against a bar of 10% and 69% for predicting no change", "least_change_taken_as_resolved": "17%"}}}, "known_limit": "In the comparison with measurements, five of nine films with much La or Zr had a calculated κ of 1.6 to 1.8 times the measured one, though two of LaLuO₃ had a third too little. So a rise in κ that comes from adding either may not be real.", "atoms_in_the_cell": {"La": 31, "O": 60, "Sc": 9}, "density_g_per_cm3": 6.049, "youngs_modulus_gpa": 86.916, "mean_coordination": 6.45, "mean_bond_length_angstrom": 2.396, "formation_energy_ev_per_atom": -3.715, "static_dielectric_constant": 28.336, "refractive_index": 2.118, "tauc_gap_ev": 5.014, "bulk_modulus_gpa": 92.519, "shear_modulus_gpa": 32.349, "electronic_dielectric_constant": 4.341, "hse06_gap_between_levels_at_gamma_ev": 4.902, "failures": [], "structure_from_the_learned_potential": {"cubic_cell_side_angstrom": 11.597, "positions_angstrom": {"La": [[7.186, 7.107, 8.631], [7.151, 7.003, 3.115], [4.148, 1.086, 5.886], [5.355, 9.521, 0.106], [3.252, 11.491, 9.117], [2.325, 9.132, 5.337], [9.453, 10.026, 9.392], [0.384, 0.111, 3.69], [7.034, 0.386, 3.44], [5.692, 3.527, 2.566], [3.309, 7.321, 2.429], [9.591, 9.297, 5.252], [11.021, 7.114, 3.02], [8.458, 4.411, 0.299], [7.27, 1.151, 11.549], [4.32, 5.746, 5.598], [1.511, 9.45, 0.108], [5.141, 5.767, 11.534], [6.182, 3.499, 9.04], [0.176, 7.77, 7.906], [1.087, 5.147, 11.459], [10.298, 4.517, 8.838], [3.53, 7.442, 8.977], [9.484, 10.271, 1.436], [8.947, 5.534, 5.703], [5.955, 9.239, 5.904], [8.945, 1.109, 6.446], [0.715, 1.496, 0.365], [2.71, 3.728, 8.328], [1.934, 3.605, 3.061], [9.778, 3.019, 3.163]], "O": [[4.82, 10.951, 7.274], [1.841, 9.809, 7.513], [4.224, 5.185, 9.345], [3.967, 5.078, 3.035], [11.588, 8.704, 10.0], [1.389, 6.014, 3.729], [3.337, 9.752, 1.758], [11.217, 0.502, 5.925], [7.164, 10.838, 1.349], [0.164, 2.558, 4.305], [3.357, 9.46, 10.236], [2.656, 3.412, 0.495], [7.761, 10.804, 5.449], [6.582, 1.672, 7.201], [10.582, 9.779, 7.352], [7.832, 2.472, 1.904], [10.32, 5.455, 11.115], [2.18, 6.9, 6.637], [9.492, 0.38, 11.321], [8.526, 2.897, 10.124], [7.153, 5.411, 10.27], [5.1, 11.01, 4.194], [3.993, 2.191, 9.456], [9.698, 6.996, 8.807], [11.532, 2.971, 10.285], [5.518, 7.713, 10.205], [4.314, 7.91, 4.537], [10.488, 2.303, 7.776], [8.515, 0.421, 8.705], [11.078, 4.521, 6.535], [0.179, 10.938, 1.325], [5.149, 7.359, 7.28], [4.747, 3.729, 6.882], [7.566, 4.712, 7.431], [9.334, 5.445, 3.337], [0.119, 7.52, 0.874], [5.452, 7.676, 1.586], [8.867, 8.675, 11.294], [1.898, 1.422, 7.361], [9.544, 0.347, 3.318], [7.304, 9.523, 8.195], [2.114, 1.314, 2.492], [8.504, 3.013, 5.176], [6.844, 5.322, 1.618], [0.024, 3.615, 1.681], [10.866, 7.09, 5.634], [2.639, 0.476, 11.265], [5.718, 11.525, 10.128], [0.34, 9.284, 4.132], [5.667, 2.201, 4.481], [4.934, 1.166, 1.68], [7.81, 7.706, 5.515], [1.023, 5.572, 9.126], [11.516, 0.033, 9.428], [9.06, 8.487, 3.018], [5.739, 3.203, 11.504], [2.071, 3.965, 5.834], [2.56, 11.325, 4.655], [6.435, 5.068, 4.652], [2.89, 6.791, 0.141]], "Sc": [[0.465, 11.316, 7.551], [6.565, 11.417, 8.314], [3.65, 11.507, 2.72], [10.097, 1.541, 9.66], [10.317, 7.423, 10.904], [0.917, 5.65, 5.667], [6.58, 3.391, 5.91], [0.386, 2.562, 6.286], [3.986, 2.052, 11.553]]}}, "structure_relaxed_by_dft": {"cubic_cell_side_angstrom": 11.589, "positions_angstrom": {"La": [[7.163, 7.135, 8.683], [7.078, 7.006, 3.136], [4.158, 1.132, 5.902], [5.329, 9.521, 0.111], [3.22, 11.475, 9.105], [2.389, 9.162, 5.329], [9.445, 10.038, 9.358], [0.392, 0.094, 3.675], [7.036, 0.344, 3.453], [5.709, 3.498, 2.553], [3.298, 7.324, 2.448], [9.546, 9.397, 5.176], [11.017, 7.126, 3.031], [8.458, 4.399, 0.288], [7.296, 1.122, 11.528], [4.31, 5.738, 5.622], [1.493, 9.443, 0.114], [5.114, 5.753, 11.556], [6.172, 3.504, 9.028], [0.167, 7.802, 7.844], [1.079, 5.124, 11.442], [10.274, 4.516, 8.814], [3.485, 7.425, 8.99], [9.482, 10.185, 1.403], [8.928, 5.611, 5.737], [5.934, 9.228, 5.941], [8.928, 1.118, 6.479], [0.736, 1.489, 0.359], [2.68, 3.723, 8.331], [1.952, 3.6, 3.059], [9.787, 3.138, 3.182]], "O": [[4.794, 10.957, 7.281], [1.832, 9.81, 7.486], [4.197, 5.164, 9.362], [3.984, 5.062, 2.966], [11.574, 8.706, 9.961], [1.391, 5.994, 3.709], [3.331, 9.748, 1.764], [11.205, 0.534, 5.897], [7.173, 10.807, 1.337], [0.148, 2.55, 4.27], [3.325, 9.442, 10.215], [2.689, 3.411, 0.473], [7.682, 10.82, 5.568], [6.569, 1.685, 7.21], [10.558, 9.821, 7.304], [7.88, 2.405, 1.944], [10.311, 5.46, 11.093], [2.192, 6.893, 6.609], [9.531, 0.39, 11.319], [8.553, 2.908, 10.101], [7.146, 5.411, 10.282], [5.086, 10.962, 4.181], [3.982, 2.188, 9.443], [9.685, 6.982, 8.743], [11.554, 2.987, 10.271], [5.478, 7.7, 10.235], [4.399, 7.856, 4.51], [10.505, 2.284, 7.778], [8.479, 0.454, 8.749], [11.073, 4.511, 6.507], [0.167, 10.955, 1.329], [5.128, 7.34, 7.304], [4.748, 3.719, 6.874], [7.591, 4.69, 7.441], [9.357, 5.443, 3.384], [0.015, 7.627, 0.871], [5.432, 7.666, 1.579], [8.81, 8.642, 11.183], [1.908, 1.431, 7.337], [9.495, 11.514, 3.444], [7.285, 9.524, 8.244], [2.125, 1.321, 2.482], [8.501, 2.991, 5.165], [6.868, 5.305, 1.639], [0.03, 3.651, 1.672], [10.88, 7.094, 5.612], [2.662, 0.463, 11.28], [5.706, 11.538, 10.128], [0.433, 9.26, 4.108], [5.669, 2.205, 4.481], [4.951, 1.148, 1.682], [7.795, 7.755, 5.525], [1.029, 5.592, 9.101], [11.558, 0.049, 9.412], [9.023, 8.427, 3.001], [5.77, 3.179, 11.504], [2.079, 3.95, 5.795], [2.552, 11.357, 4.657], [6.44, 5.077, 4.681], [2.84, 6.803, 0.17]], "Sc": [[0.461, 11.322, 7.518], [6.547, 11.414, 8.31], [3.652, 11.505, 2.718], [10.124, 1.548, 9.666], [10.299, 7.424, 10.841], [0.922, 5.646, 5.646], [6.597, 3.401, 5.901], [0.385, 2.559, 6.254], [4.008, 2.032, 11.536]]}}, "run_times": ["melt and quench on the learned potential PET-MAD-S 1.6 (with VASP's single points, to correct its pressure), 6 runs (100 atoms): 10,311 to 14,834 s each on 4 vCPUs (AMD EPYC).", "r²SCAN+rVV10 relaxation in VASP, 6 runs (100 atoms): 632 to 3,526 s each on 16 vCPUs (AMD EPYC, Intel Xeon).", "r²SCAN response to a field in VASP, 4 runs (100 atoms): 4,685 to 7,637 s each on 16 vCPUs (AMD EPYC).", "r²SCAN+rVV10 force constants in VASP, 4 runs (100 atoms): 1,072 to 3,645 s each on 16 vCPUs (AMD EPYC, Intel Xeon).", "r²SCAN+rVV10 elastic constants in VASP, 5 runs (100 atoms): 2,301 to 4,936 s each on 16 vCPUs (AMD EPYC, Intel Xeon).", "HSE06 levels in VASP, 4 runs (100 atoms): 422 to 668 s each on 16 vCPUs (AMD EPYC, Intel Xeon).", "r²SCAN optical spectrum in VASP, 4 runs (100 atoms): 1,412 to 2,537 s each on 16 vCPUs (AMD EPYC, Intel Xeon).", "r²SCAN+rVV10 elastic constants in VASP, with no result: 4,605 s on 16 vCPUs (AMD EPYC)."]}